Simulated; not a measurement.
{"formula": "FeRh6Al", "space_group": "C2/m", "property": "magnetic ground state among collinear orders", "method": {"name": "r²SCAN", "program": "dft", "known_error": "On metals of V to Ni other than oxides and halides in our tests, it told rightly whether a magnet has a net moment or is an antiferromagnet in 82 of 96, made strong magnets' net moments 14% too large on average, and gave moments to 13 of 22 that have no magnetic order. Its competing phases and elements may have used any of our builds. Put on one zero, their energies agreed within 0.13 meV per atom in nine of ten, but about one magnetic run in fifty ended in another state."}, "notes": ["The moments are spins alone, and a site's is that within a sphere whose radius is about 0.4 of its atom's shortest bond.", "A label such as Rh1 counts that element's sites, in the structure's order.", "r²SCAN puts the magnetic metals Cr, Fe and Co too low in energy beside many of their compounds, so one that has been made can seem unstable, most of all where that element is among its competing phases.", "Plain r²SCAN's moments in the antiferromagnetic metals that we tested were about right where the measured ones are large, but 1 to 2 μB too high where those are about 2 μB or less. Plain r²SCAN also gives moments, small or large, to many metals that have no magnetic order."], "caution": "Some of these results are doubtful; see the notes after them.", "values": {"magnetic_order": "antiferromagnetic", "kind_of_order_is_decided_in_this_method": true, "net_moment_μB_per_formula_unit": 0.0, "site_moments_μB": {"Fe": [3.35, -3.35], "Rh1": [0.21, -0.21], "Rh2": [0.06, -0.06], "Rh3": [0.18, -0.18]}, "list_of_orders": [{"order": "the ground state's order (spins opposed in none of the Fe–Fe pairs at 3.81 Å, none at 4.61 Å and half at 7.09 Å)", "energy_meV_per_magnetic_atom": -36}, {"order": "spins opposed in none of the Fe–Fe pairs at 3.81 Å, all at 4.61 Å and all at 7.09 Å", "energy_meV_per_magnetic_atom": -0.3}, {"order": "parallel spins", "energy_meV_per_magnetic_atom": 0}, {"order": "spins opposed in none of the Fe–Fe pairs at 3.81 Å, all at 4.61 Å and half at 7.09 Å", "energy_meV_per_magnetic_atom": 10.6}, {"order": "spins opposed in all of the Fe–Fe pairs at 3.81 Å, half at 4.61 Å and half at 7.09 Å", "energy_meV_per_magnetic_atom": 38}]}, "structure": {"cell": {"a": 8.404, "b": 3.809, "c": 7.61, "beta": 116.99}, "sites": [["Fe", "2a", 0, 0, 0], ["Rh", "4i", 0.2488, 0, 0.8749], ["Rh", "4i", 0.2504, 0, 0.3744], ["Rh", "4i", 0.4991, 0, 0.7526], ["Al", "2c", 0, 0, 0.5]], "relaxed_in": "r²SCAN", "starting_structure": "a calculated one from the Alexandria database"}, "ground_state": {"method": "r²SCAN", "program": "dft", "energy_above_hull_meV_per_atom": 60}, "notes_on_the_results": {"notes": ["By their coarse meshes of k-points, the list's energies can be several meV off.", "Spins are parallel out to 4.61 Å, and opposed in half of the Fe–Fe pairs at 7.09 Å and in half at 7.61 Å. The spins form alternating (001) layers, 6.8 Å apart.", "This is the lowest state found from eight collinear starts. The list's distances and energies, per Fe, are from rougher runs with fewer k-points, on the structure relaxed from parallel spins. With the two compared states relaxed and with the full k-points, this state lies 35 meV per Fe below parallel spins. The list leaves out further states, from +12.4 up."]}}